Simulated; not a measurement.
{"formula": "GdRh", "space_group": "Pm-3m", "property": "relaxed structure and ground state", "method": {"name": "r²SCAN", "program": "ABINIT 10.8.3", "in_general": "The crystal is relaxed with density functional theory in ABINIT, a plane-wave PAW code, using r²SCAN, a meta-GGA functional, with spin. DFT starts from a learned potential's guess (PET-MAD or PET-OMat) where that lies near the starting structure, and from the starting structure too where the guess goes far. A few collinear magnetic orders are tried wherever a moment survives, and the relaxation keeps the starting symmetry unless such an order lowers it. All this is at 0 K, for perfectly ordered crystals, without zero-point energy, spin–orbit coupling, a Hubbard U or long-range dispersion forces. ABINIT's PAW files are the JTH set, which was made with PBE."}, "structure": {"cell": {"a": 3.456}, "sites": [["Gd", "1a", 0, 0, 0], ["Rh", "1b", 0.5, 0.5, 0.5]], "relaxed_in": "r²SCAN", "starting_structure": "a measured one from the Crystallography Open Database", "before_relaxation": {"space_group": "Pm-3m", "cell": {"a": 3.435}, "sites": [["Gd", "1a", 0, 0, 0], ["Rh", "1b", 0.5, 0.5, 0.5]]}}, "values": {"volume_Å3_per_atom": 20.64, "density_g_per_cm3": 10.46, "formation_energy_eV_per_atom": -0.758, "band_gap_eV": 0.0, "magnetic_order": "ferromagnetic", "net_spin_moment_μB_per_formula_unit": 6.95, "largest_atomic_spin_moment_μB": 7.1}, "measured": ["Measured at an unlisted temperature: a = 3.435 Å (Zeitschrift für Metallkunde 64, 197, 1973; COD 1523669). The relaxed volume is 1.9% larger."], "notes_on_the_results": {"notes": ["Relaxed GdRh: space group Pm-3m, 2 atoms in the primitive cell, 20.64 Å³ per atom, 10.46 g/cm³", "Neighbours: Gd has 8 Rh at 2.99 Å and 6 Gd at 3.46 Å. Rh has 8 Gd at 2.99 Å and 6 Rh at 3.46 Å.", "Formation energy: −0.758 eV per atom, from ferromagnetic hcp Gd (space group P6_3/mmc) and fcc Rh (space group Fm-3m).", "Magnetism: ferromagnetic, with a net moment of 6.95 μB per formula unit (μ₀M = 1.961 T). The moments within atomic spheres, whose radii are about 0.4 of each atom's shortest bond and so grow with it, are Gd 7.10, Rh −0.38 μB. The opposed moments on Rh are too small to count in the order's name, and over 0.5 μB they would make it ferrimagnetic.", "This is the lowest state found from 11 collinear starts. On the structure relaxed from parallel spins, rougher runs with fewer k-points give the states these energies in meV per Gd, by the share of pairs that are opposed: parallel, 0; 1/3 of Gd–Gd at 3.46 Å and 2/3 at 4.89 Å (no moment on Rh), +19.8; 2/3 of Gd–Gd at 3.46 Å and 2/3 at 4.89 Å (no moment on Rh), +21. With each relaxed and with the full k-points, the best other state lies 13.4 meV per Gd higher. The list leaves out further states, from +22 up.", "Band gap (r²SCAN): none, so it is a metal. The density of states at the Fermi level, averaged over about 0.1 eV, is 0.40 per eV per atom. Its spin polarisation is 1%, in favour of the majority spin."]}, "run_times": {"this_calculation": ["ABINIT, r²SCAN single point, 14 runs (spin-polarised): from 2.1 min (2 atoms, 108 k-points, light settings) to 3.8 h (8 atoms, 864 k-points) on 16 vCPUs, summing to 9.3 h.", "The learned potential PET-OMat, finite-difference Hessian to precondition DFT's relaxation, 4 runs: from 9 s to 11 s (both of those: 2 atoms) on 4 vCPUs (AMD EPYC), summing to 38 s.", "ABINIT, r²SCAN relaxation, 4 runs (spin-polarised): from 6.0 min (2 atoms, 1,024 k-points, 2 steps) to 98 min (4 atoms, 1,728 k-points, 3 steps) on 16 vCPUs, summing to 2.2 h.", "ABINIT, r²SCAN single point with band energies (2 atoms, 3,456 k-points, bands at 118 k-points, spin-polarised): 5.5 min on 16 vCPUs (AMD EPYC).", "Together these used 186 vCPU-hours."]}}